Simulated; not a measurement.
{"formula": "ScRhF6", "space_group": "R-3", "property": "elastic stiffness", "method": {"name": "r²SCAN, from the stresses under strains of about 1% with the atoms relaxed, at 0 K", "program": "dft", "known_error": "In our tests of r²SCAN on semiconductors and insulators without moments, the bulk modulus was typically 6% from the measured one (167 crystals), and the shear modulus 4%, mostly too high (57)."}, "notes": ["The constants are the independent ones, in Voigt's notation, with x along a and y in the plane of a and b.", "The first three moduli are a polycrystal's, as Hill's means of Reuss's and Voigt's bounds, and they give the sound speeds and the Debye temperature. The hydrostatic bulk modulus is a single crystal's, in the limit of zero pressure. The minimum conductivity is Cahill's estimate of what vibrations alone would carry in the same solid fully disordered, at high temperature, and isn't the crystal's.", "An elastically stable crystal can still have unstable vibrations.", "The remaining notes are on the crystal's structure and ground state.", "In our tests on compounds of Rh, Ir, Pd, Pt or Au with oxygen or a halogen, the gap in r²SCAN was typically 30 to 50% narrower than HSE06's, which may itself be too wide."], "caution": "Some of these results are doubtful; see the notes after them.", "values": {"bulk_modulus_GPa": 26.7, "shear_modulus_GPa": 29.7, "young_modulus_GPa": 65.0, "poisson_ratio": 0.09, "elastically_stable": true, "elastic_constants_GPa": {"C11": 56.2, "C12": -11.7, "C13": 27.2, "C33": 85.8, "C44": 52.4, "C14": -25.6, "C15": 0.9}, "density_g_per_cm3": 4.11, "hydrostatic_bulk_modulus_GPa": 21.9, "bulk_modulus_bounds_GPa": [21.9, 31.5], "shear_modulus_bounds_GPa": [21.3, 38.1], "universal_anisotropy_index": 4.4, "bulk_over_shear_modulus": 0.9, "young_moduli_along_x_y_z_GPa": [33.3, 33.3, 52.5], "linear_compressibilities_along_x_y_z_per_TPa": [25.1, 25.1, -4.23], "longitudinal_sound_speed_km_per_s": 4.01, "transverse_sound_speed_km_per_s": 2.69, "mean_sound_speed_km_per_s": 2.94, "debye_temperature_K": 370, "minimum_lattice_thermal_conductivity_W_per_m_K": 0.93}, "structure": {"cell": {"a": 5.125, "c": 13.944}, "sites": [["Sc", "3a", 0, 0, 0], ["Rh", "3b", 0, 0, 0.5], ["F", "18f", 0.0053, 0.3717, 0.2494]], "relaxed_in": "r²SCAN", "starting_structure": "a calculated one, made by putting other elements into a structure from the Materials Project or the Crystallography Open Database and relaxing it with the learned potential PET-OMat"}, "ground_state": {"method": "r²SCAN", "program": "dft", "energy_above_hull_meV_per_atom": 22, "magnetic_order": "none"}, "notes_on_the_results": {"notes": ["The crystal is so anisotropic that its polycrystal's moduli are only a rough guide."]}, "run_times": {"this_property": ["r²SCAN relaxation in a fixed cell for the elastic constants, 4 runs (8 atoms, 6×6×6 k-mesh, 4 steps): 11 to 16 s each on 16 vCPUs, summing to 52 s.", "r²SCAN relaxation in a fixed cell for the elastic constants (8 atoms, 6×6×6 k-mesh, 1 step): 9 s on 4 vCPUs (AMD EPYC).", "Together these used 14 vCPU-minutes."]}}